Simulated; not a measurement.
{"formula": "Y4Ni3Pd", "space_group": "Pmm2", "property": "optical response and colour of a metal", "method": {"name": "r²SCAN", "program": "dft", "known_error": "In our tests on 21 metals, its reflectance near 633 nm missed the measured one by 4 percentage points in the median, but by 19 to 28 in copper, TiN and AuAl₂, and in an earlier test by 38 in VN."}, "notes": ["The spectrum is that of independent particles, without local fields or spin–orbit coupling. The free electrons' damping isn't calculated, but taken as 0.1 eV. The transitions between bands are smeared by 0.1 eV, and their lifetimes, which would smooth peaks and dips, are left out.", "A reflectance is a flat surface's at normal incidence, and the colour is that of its mirror reflection in daylight. They and ε are means over polarisations. The film is free-standing and has that mean ε, and the sunlight is AM1.5G. The sphere is far smaller than the wavelength, and a value for a range is a mean over photon energy.", "The lowest plasmon is taken as the first energy at which ε₁ rises through zero with an ε₂ under 2, or under 5 if that zero is sharp. The strongest peak of energy loss can lie far higher. Over 8 eV ε₁ often grazes zero, so the plasmon can be many eV wide, and another zero could have counted. Its energy hasn't been tested against measurement."], "structure": {"cell": {"a": 3.769, "b": 4.274, "c": 10.249}, "sites": [["Y", "1a", 0, 0, 0], ["Y", "1b", 0, 0.5, 0.2872], ["Y", "1c", 0.5, 0, 0.5031], ["Y", "1d", 0.5, 0.5, 0.7732], ["Ni", "1a", 0, 0, 0.7096], ["Ni", "1b", 0, 0.5, 0.5719], ["Ni", "1c", 0.5, 0, 0.2213], ["Pd", "1d", 0.5, 0.5, 0.0642]], "relaxed_in": "r²SCAN", "starting_structure": "a calculated one from the Alexandria database"}, "values": {"unscreened_plasma_energy_of_free_electrons_eV": 4.14, "least_unscreened_plasma_energy_over_polarisations_eV": 2.89, "polarisation_of_plasmon_and_onset": "along b", "lowest_plasmon_eV": 12.1, "interband_onset_eV": null, "reflectance_percent": {"450 nm": 53, "550 nm": 55, "633 nm": 55, "650 nm": 56}, "permittivity_at_633_nm": {"ε1": -2.7, "ε2": 18}, "interband_ε2": {"0.5 eV": 35, "0.75 eV": 32, "1 eV": 27, "1.25 eV": 31, "1.5 eV": 25, "2 eV": 17, "3 eV": 11, "5 eV": 5.5}, "plasmonic_quality_−ε1/ε2_at_633_nm": 0.15, "colour_CIELAB": {"L*": 79, "a*": -1, "b*": 2, "C*": 2}, "sunlight_absorbed_by_an_opaque_piece_percent": 41, "daylight_through_a_10_nm_film_percent": 26, "width_of_hyperbolic_range_eV": 0.0, "absorption_of_a_small_sphere_in_water_um2_per_um3": {"400 to 700 nm": 19, "700 to 1350 nm": 5.5}, "mean_interband_ε2_from_800_to_2500_nm": 30}, "ground_state": {"method": "r²SCAN", "program": "dft", "energy_above_hull_meV_per_atom": 15, "magnetic_order": "none"}, "notes_on_the_results": {"notes": ["The free electrons' plasma energy is 4.14 eV (4.3 along a, 4.9 along b and 2.9 along c). The plasmon is given for light polarised along b, where the crystal conducts best. That polarisation's ε₁ first rises through zero at 7.16 eV, but with an ε₂ of 2.9 that is too damped to count as a plasmon. With such a loss a zero counts only if its width is under a fifth of its energy, and this one's width is 4.01 eV. The lowest zero that is sharp, or has little loss, is the plasmon at 12.10 eV.", "For light polarised along b, the ε₂ of the transitions between bands is already over 1 at 0.3 eV, the lowest energy that is looked at, so no onset is given. A clear window, in which it stays under 1 just above the plasmon, is looked for only where the plasmon lies under 5 eV.", "At 633 nm, depending on the polarisation, it reflects 55% along a, 57% along b and 54% along c, a contrast of 2 points by the unrounded values.", "The absorption of a small sphere of it in water has no strong, clear peak between 0.5 and 5 eV, but rises to 87 μm² per μm³ by 5 eV. The sphere's plasmon needs ε₁ near −3.5 and a small ε₂.", "From 0.45 eV to 1.27 eV, ε₁ is negative for one polarisation and positive for another, and that is the widest of several such stretches. But to count as hyperbolic it has to be larger in size than ε₂ in both, and no such range is 0.05 eV wide. Within that stretch it comes nearest at 0.96 eV, where ε is −6.2 + 25i along a, −12 + 23i along b and 12 + 37i along c."]}, "run_times": {"this_property": ["r²SCAN single point with independent-particle optics (8 atoms, 336 k-points, 168-point k-mesh for the optics, 150 bands, k·p interpolation between the k-points): 1.9 min on 4 vCPUs (AMD EPYC)."]}}